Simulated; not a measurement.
{"formula": "CaLaMgNbO6", "space_group": "Cm", "property": "surface energy and band edges", "of": {"face": "(1 1 0)", "terminations": ["half a plane of Mg, with O at 0.90 Å and LaO at 1.16 Å beneath it as cut", "half a plane of Mg, with O at 0.93 Å and CaO at 1.16 Å beneath it as cut"]}, "method": {"name": "r²SCAN on a slab", "program": "dft"}, "notes": ["The cut leaves half of one plane on each side, and a face that ends in a whole plane can have very different values.", "The slab's two sides differ, so its energy and stress are their means, and any pair of numbers is in the order of the terminations.", "The slab is bare and stoichiometric. A learned potential (PET-OMat) chose its cut.", "The remaining notes are on the crystal's structure and ground state.", "In a wide-gap oxide of Ti, V, Nb, Ta, Mo or W, the gap in r²SCAN is typically 0 to 15% below the measured edge of absorption, by our tests."], "caution": "Some of these results are doubtful; see the notes after them.", "structure": {"cell": {"a": 9.667, "b": 5.579, "c": 5.591, "beta": 125.25}, "sites": [["Ca", "2a", 0, 0, 0], ["La", "2a", 0.4983, 0, 0.4675], ["Mg", "2a", 0.7498, 0, 0.2305], ["Nb", "2a", 0.248, 0, 0.7293], ["O", "2a", 0.0082, 0, 0.5885], ["O", "2a", 0.4931, 0, 0.8812], ["O", "4b", 0.1979, 0.2443, 0.4315], ["O", "4b", 0.3032, 0.2488, 0.0255]], "relaxed_in": "r²SCAN", "starting_structure": "a calculated one from the Alexandria database", "slab": {"atoms": 100, "thickness_A": 22.8, "surface_cell": {"a": 5.59, "b": 9.67, "gamma": 90.1}}}, "values": {"mean_surface_energy_J_per_m2": null, "ionisation_energy_eV": null, "electron_affinity_eV": null}, "ground_state": {"method": "r²SCAN", "program": "dft", "energy_above_hull_meV_per_atom": 6, "magnetic_order": "none"}, "notes_on_the_results": {"notes": ["Those differ slightly, which adds to the error of any difference between the runs, and can by itself fail a check.", "As cut, the slab has an electric field inside, from a polar cut or from charge that passes between its sides, and it wasn't relaxed. Another termination of this face needn't have one. Such a field tilts a slab's levels, and makes its energy depend on its thickness. So its figures are unreliable, and none is given as a value.", "The cut breaks 11.1 La–O (2.50 to 3.13 Å), 11.1 Mg–O (2.05 to 2.12 Å) and 7.4 Ca–O (2.43 to 2.86 Å) bonds per nm², for the two new faces together."], "on_the_method": {"known_error": "None applies, since it gives no value."}}, "run_times": {"this_property": ["The learned potential PET-OMat, first guess at the structure, which DFT may not use (10 atoms): 13 s on 4 vCPUs (Intel Xeon).", "The learned potential PET-OMat, screening and relaxations of candidate slabs, 6 runs (at most 128 atoms): from 80 s (1 face) to 7.9 min (12 faces) on 16 vCPUs, summing to 17 min.", "r²SCAN single point, 18 runs: from 9 s (20 atoms, 72 k-points) to 6.5 min (100 atoms, 60 k-points, cell with vacuum) on 16 vCPUs, summing to 35 min.", "r²SCAN single point, 3 runs (10 atoms): from 13 s to 15 s (both of those: 108 k-points) on 4 vCPUs, summing to 42 s.", "r²SCAN single point, 2 runs (50 atoms, cell with vacuum): 78 s (16 k-points) and 7.5 min (100 k-points) on 16 vCPUs (AMD EPYC).", "r²SCAN single point with band energies, 2 runs (10 atoms, bands at 1 k-point): 6 s (48 k-points) and 9 s (60 k-points) on 4 vCPUs.", "HSE06 single point with band energies (10 atoms, 48 k-points, bands at 5 k-points): 20 s on 16 vCPUs (AMD EPYC).", "Together these used 16 vCPU-hours.", "These runs were for 8 cuts of its faces together."]}}